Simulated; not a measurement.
{"formula": "Pd3Te2Se6", "space_group": "R-3", "property": "Bader charges", "method": {"name": "r²SCAN, with Bader's analysis of the density", "program": "our DFT code", "known_error": "In our tests on over 100 crystals, our DFT code's and VASP's mean charges of an element differed by 0.01 e in the median, and by about 0.3 e at most, in perchlorates, where our DFT code's match a calculation with all the electrons."}, "notes": ["A Bader charge is not an oxidation state: in a salt it's usually smaller, and in an alloy it also counts how the atoms share the space.", "Our own script averages the atoms' charges, and gives any maximum of the density on a bond between two like atoms of a non-metal or metalloid to those atoms.", "Electrons between the atoms, as in an electride, count as an atom's unless the density has a maximum there.", "The values leave out spin–orbit coupling."], "structure": {"cell": {"a": 9.139, "c": 10.695}, "sites": [["Pd", "9d", 0.5, 0, 0.5], ["Te", "6c", 0, 0, 0.1292], ["Se", "18f", 0.0257, 0.2712, 0.3685]], "relaxed_in": "r²SCAN", "starting_structure": "a calculated one, made by putting other elements into a structure from the Materials Project or the Crystallography Open Database and relaxing it with the learned potential PET-OMat"}, "values": {"mean_charges_e": {"Pd": 0.11, "Te": 0.23, "Se": -0.13}, "mean_basin_volumes_Å3": {"Pd": 17.5, "Te": 25.9, "Se": 25.6}}, "ground_state": {"method": "r²SCAN", "program": "our DFT code", "energy_above_hull_meV_per_atom": 64, "magnetic_order": "none"}, "run_times": {"this_property": ["Our DFT code, r²SCAN single point with Bader charges (11 atoms, 432 k-points): 15 s on 16 vCPUs (AMD EPYC)."]}}